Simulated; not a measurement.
{"material": "amorphous SiO₂/largely crystalline HfO₂ with an oxide layer of 50% In and 50% Sr", "family": "dipole layers between amorphous silica and largely crystalline hafnia", "design": {"dopant": "Sr", "codopant": "In", "share": 50}, "added_cations_1e14_per_cm2": {"In": 3.63, "Sr": 3.63}, "method": "Learned potentials made this structure. NEP89 quenched the two films, and PET-MAD relaxed them, and then, with every mass set to 25 u, melted the middle of the stack at 5000 K, held it at 3200 K for 4.5 ps, cooled it to 1400 K in 9 ps and then to 100 K, and relaxed it. r²SCAN at 500 eV (PAW, Γ point, dipole correction) then relaxed it for up to 12 steps, towards 0.12 eV/Å. Atoms tagged 0 stayed where the potentials put them, and those tagged 2 moved as one body. The undoped stacks' and crystalline oxides' values were calculated beforehand in the DFT code, with the same PAW files. A threshold shift is the vacuum step of a blank, which is the same stack with a layer of HfO₂, less this stack's.", "check_against_measurements": "This method missed its check: for six elements, differences between mean shifts were 0.32 V off, where 0.25 was allowed and predicting no change gives 0.44. That supports a large change's direction, and not its size. The other quantities are unchecked. No measured shift was compared for In. Measured with Sr alone, in other stacks: the most negative of five caps of unknown dose (Kirsch et al., Applied Physics Letters, 2008), whose shifts were 0.25 to 0.6 V in size (Sivasubramani et al., VLSI Symposium 2007).", "limits": "There is no silicon channel, gate metal or fixed charge, and the layer was put at the interface by hand. The potentials have no explicit long-range electrostatics. PET-MAD's energies favour large dipoles more than r²SCAN's do, so it probably exaggerates differences between layers. The slab's free faces can set its gap. The melt's height is fixed by an assumed volume for each oxide, which the added thickness mostly repeats.", "note": "This is one small glass. Its step scatters from glass to glass by 0.6 to 1.2 V, depending on the layer, so only the mean of many is a prediction. A state's shares are as the DFT code divides it among the atoms, and another division would give other shares.", "zero_of_the_shifts": "The blank only adds HfO₂ to HfO₂, which should shift nothing, yet its vacuum step lies 0.26 ± 0.05 V from that of the stack with no layer, for an unknown cause. So the zero of these shifts is unsure by about that much, and those from the blank were mostly more negative than the measured ones.", "threshold_shift_of_all_cells_V": {"mean": -0.814, "standard_error": 0.07, "cells": 127, "mean_from_the_stack_with_no_layer": -0.549}, "r2SCAN": {"vacuum_step_hafnia_less_silica_eV": 0.681, "slab_gap_eV": 2.877, "highest_filled_state_shares": {"Si": 0.0, "O": 0.95, "Hf": 0.05, "Sr": 0.0, "In": 0.0}, "lowest_empty_state_shares": {"Si": 0.03, "O": 0.56, "Hf": 0.06, "Sr": 0.05, "In": 0.29}, "threshold_shift_V": -1.533, "largest_force_left_eV_per_angstrom": 0.084, "dopants": {"In": {"effective_coordination_number": 4.81, "oxygen_bond_angstrom": 2.151, "share_of_its_oxygens_on_Si": 0.27, "share_of_its_oxygens_on_Hf": 0.67}, "Sr": {"effective_coordination_number": 4.76, "oxygen_bond_angstrom": 2.561, "share_of_its_oxygens_on_Si": 0.35, "share_of_its_oxygens_on_Hf": 0.65}}, "Si_O_Si_bridges": 44, "oxygens_on_one_Si": 8, "O_O_bonds": 0}, "structure_from_the_learned_potentials": {"cell_angstrom": [10.5, 10.5, 29.0], "elements": "Si O Si O O O O O O Si O O O O Si Si O Si O Si O O O O Si O Si Si O O Si O O Si Si Si O O O Si O Si O O O Si Si Si Si O O O O O O O O O O O Si Si O O Si O O Si O O O O O O O Hf Hf O O Hf O O O Hf O O Hf O Hf O O Hf O Hf O O Hf Hf O O Hf O O Hf O O O O Hf Hf Hf O O O O O Hf O Hf O O O O O O O O Hf Hf O O O Hf Hf Hf O O O O O O Hf Hf O O Sr O In O O O Sr O In Sr O O O In O Sr In", "tags": "000101000011010100011110011110011111011001010010000110010001110111100011112121111121212121212111112212112121222211122122222112111221221212221222111111111111111111", "positions_angstrom": [[9.522, 5.212, 6.378], [1.116, 10.161, 7.588], [8.882, 2.516, 6.371], [1.682, 10.093, 11.61], [2.77, 6.05, 5.545], [8.175, 2.951, 12.229], [8.828, 3.955, 5.594], [6.67, 3.954, 8.944], [2.35, 8.626, 5.663], [1.227, 9.735, 5.999], [0.394, 8.288, 12.825], [9.122, 5.375, 12.469], [7.623, 1.512, 6.104], [4.91, 7.996, 10.204], [9.323, 7.994, 6.318], [3.29, 4.434, 9.122], [2.025, 3.406, 5.283], [4.542, 7.228, 8.828], [2.175, 1.933, 7.334], [2.938, 0.508, 11.083], [8.395, 0.81, 10.768], [0.756, 1.831, 9.542], [2.477, 2.057, 11.526], [5.944, 7.46, 8.01], [6.15, 8.318, 6.63], [4.276, 0.048, 11.758], [8.608, 5.862, 11.004], [10.338, 8.005, 9.413], [2.89, 0.416, 9.442], [8.635, 5.38, 7.746], [1.447, 2.0, 5.876], [4.739, 0.586, 14.461], [6.126, 2.191, 10.759], [5.786, 1.741, 13.931], [9.448, 3.791, 12.796], [1.29, 2.871, 10.715], [1.71, 0.561, 5.156], [4.203, 3.14, 9.397], [6.072, 8.147, 12.52], [3.375, 7.465, 6.114], [9.518, 6.581, 5.535], [7.364, 1.722, 11.632], [7.717, 8.217, 6.21], [4.137, 5.765, 9.507], [3.365, 7.484, 7.739], [2.111, 4.739, 6.259], [1.566, 8.433, 11.738], [8.258, 4.146, 8.721], [6.875, 0.624, 7.27], [3.033, 4.495, 7.555], [9.944, 7.774, 7.824], [6.79, 0.922, 12.902], [0.222, 3.236, 11.875], [5.924, 9.937, 6.722], [8.842, 2.826, 7.969], [9.855, 9.515, 9.774], [4.935, 7.755, 5.658], [0.576, 4.932, 6.758], [10.242, 9.147, 5.629], [1.307, 7.916, 10.154], [8.363, 10.09, 9.681], [5.731, 2.704, 9.306], [5.98, 1.523, 8.262], [7.301, 9.016, 10.213], [6.365, 7.951, 10.976], [8.85, 4.487, 10.155], [9.473, 6.979, 10.285], [1.67, 0.915, 8.486], [10.326, 1.927, 5.999], [8.086, 10.448, 8.115], [1.951, 4.205, 10.031], [2.932, 7.859, 12.432], [3.79, 8.972, 19.291], [1.462, 1.534, 14.385], [1.416, 4.657, 23.84], [3.292, 1.929, 19.585], [8.421, 6.102, 22.31], [3.394, 6.246, 17.912], [8.404, 1.024, 20.152], [10.253, 7.368, 19.586], [10.207, 0.134, 17.996], [1.393, 1.282, 20.122], [6.664, 2.266, 21.834], [10.09, 1.734, 19.296], [1.41, 2.214, 23.777], [8.708, 8.587, 19.148], [3.165, 3.509, 23.416], [1.378, 6.155, 20.218], [6.666, 3.516, 23.42], [3.243, 3.821, 19.287], [4.919, 9.908, 23.836], [0.726, 0.922, 16.192], [10.163, 7.509, 21.819], [3.092, 7.222, 19.694], [5.04, 2.196, 18.18], [4.99, 6.452, 20.202], [8.198, 10.02, 17.747], [2.901, 2.975, 14.058], [6.669, 10.236, 22.023], [8.422, 9.914, 23.834], [8.373, 4.968, 18.543], [3.169, 4.98, 22.024], [9.606, 3.667, 19.304], [6.617, 1.941, 19.488], [10.166, 10.235, 22.013], [4.471, 7.636, 14.766], [3.164, 2.259, 21.828], [3.428, 2.939, 15.882], [4.919, 0.851, 22.314], [10.169, 8.763, 23.402], [1.417, 0.848, 22.302], [10.158, 2.263, 21.823], [2.516, 1.04, 17.759], [9.428, 0.752, 15.39], [8.301, 6.34, 20.163], [8.417, 2.221, 23.786], [4.919, 6.099, 22.313], [9.989, 6.154, 18.065], [3.17, 8.762, 23.406], [6.679, 7.514, 21.828], [3.173, 7.508, 21.824], [3.171, 10.232, 22.016], [4.913, 4.66, 23.844], [1.524, 9.477, 16.03], [6.405, 6.717, 17.989], [1.419, 7.466, 23.772], [2.583, 4.881, 13.834], [2.594, 9.549, 17.769], [8.532, 2.619, 15.969], [8.429, 7.47, 23.785], [6.668, 4.987, 22.031], [4.87, 2.954, 13.33], [8.417, 0.855, 22.308], [1.418, 6.094, 22.306], [6.771, 7.843, 19.675], [4.912, 2.217, 23.79], [4.957, 1.068, 20.296], [4.924, 7.467, 23.783], [8.418, 4.664, 23.841], [10.168, 4.981, 22.02], [1.364, 8.274, 18.801], [6.674, 8.764, 23.412], [10.164, 3.51, 23.412], [1.42, 9.908, 23.827], [6.52, 9.642, 18.863], [1.816, 7.285, 14.673], [7.798, 1.58, 17.733], [4.925, 4.956, 18.607], [4.327, 9.66, 16.754], [6.648, 3.959, 19.273], [9.564, 3.462, 14.339], [4.559, 5.892, 12.861], [7.062, 6.423, 10.951], [4.529, 1.256, 16.492], [1.367, 4.589, 17.952], [6.653, 2.201, 15.209], [0.012, 2.576, 17.146], [8.086, 4.36, 16.715], [5.681, 8.098, 16.453], [7.469, 9.069, 16.229], [10.198, 0.184, 13.124], [4.521, 9.242, 13.358]]}, "structure_after_r2SCAN": {"cell_angstrom": [10.5, 10.5, 29.0], "elements": "Si O Si O O O O O O Si O O O O Si Si O Si O Si O O O O Si O Si Si O O Si O O Si Si Si O O O Si O Si O O O Si Si Si Si O O O O O O O O O O O Si Si O O Si O O Si O O O O O O O Hf Hf O O Hf O O O Hf O O Hf O Hf O O Hf O Hf O O Hf Hf O O Hf O O Hf O O O O Hf Hf Hf O O O O O Hf O Hf O O O O O O O O Hf Hf O O O Hf Hf Hf O O O O O O Hf Hf O O Sr O In O O O Sr O In Sr O O O In O Sr In", "tags": "000101000011010100011110011110011111011001010010000110010001110111100011112121111121212121212111112212112121222211122122222112111221221212221222111111111111111111", "positions_angstrom": [[9.522, 5.212, 6.378], [1.116, 10.161, 7.588], [8.882, 2.516, 6.371], [1.664, 10.022, 11.553], [2.77, 6.05, 5.545], [8.048, 3.021, 12.105], [8.828, 3.955, 5.594], [6.67, 3.954, 8.944], [2.35, 8.626, 5.663], [1.227, 9.735, 5.999], [0.358, 8.19, 12.722], [9.13, 5.333, 12.464], [7.623, 1.512, 6.104], [4.906, 8.006, 10.189], [9.323, 7.994, 6.318], [3.273, 4.435, 9.127], [2.025, 3.406, 5.283], [4.542, 7.228, 8.828], [2.175, 1.933, 7.334], [2.924, 0.449, 11.073], [8.353, 0.828, 10.739], [0.733, 1.809, 9.515], [2.438, 1.999, 11.514], [5.944, 7.46, 8.01], [6.15, 8.318, 6.63], [4.248, -0.038, 11.747], [8.607, 5.861, 11.016], [10.328, 7.999, 9.416], [2.893, 0.413, 9.426], [8.635, 5.38, 7.746], [1.447, 2.0, 5.876], [4.581, 0.542, 14.35], [6.037, 2.141, 10.736], [5.681, 1.67, 13.876], [9.378, 3.72, 12.737], [1.266, 2.832, 10.7], [1.71, 0.561, 5.156], [4.188, 3.143, 9.361], [6.052, 8.134, 12.538], [3.375, 7.465, 6.114], [9.518, 6.581, 5.535], [7.294, 1.719, 11.602], [7.717, 8.217, 6.21], [4.126, 5.766, 9.491], [3.365, 7.484, 7.739], [2.111, 4.739, 6.259], [1.566, 8.363, 11.69], [8.258, 4.146, 8.721], [6.875, 0.624, 7.27], [3.033, 4.495, 7.555], [9.944, 7.774, 7.824], [6.751, 0.908, 12.868], [0.148, 3.17, 11.807], [5.924, 9.937, 6.722], [8.842, 2.826, 7.969], [9.838, 9.509, 9.787], [4.935, 7.755, 5.658], [0.576, 4.932, 6.758], [10.242, 9.147, 5.629], [1.313, 7.878, 10.09], [8.342, 10.082, 9.687], [5.713, 2.708, 9.294], [5.98, 1.523, 8.262], [7.292, 9.008, 10.238], [6.343, 7.938, 11.0], [8.876, 4.512, 10.13], [9.457, 6.99, 10.296], [1.67, 0.915, 8.486], [10.326, 1.927, 5.999], [8.086, 10.448, 8.115], [1.935, 4.172, 10.026], [2.911, 7.778, 12.394], [3.838, 8.55, 19.039], [1.401, 1.322, 14.291], [1.322, 4.335, 23.654], [3.167, 1.728, 19.492], [8.327, 5.78, 22.123], [3.307, 5.907, 17.696], [8.297, 0.729, 19.971], [10.197, 7.12, 19.426], [10.12, -0.108, 17.874], [1.307, 0.978, 19.966], [6.57, 1.945, 21.648], [9.999, 1.488, 19.2], [1.315, 1.892, 23.591], [8.623, 8.324, 19.039], [3.071, 3.188, 23.23], [1.275, 5.852, 20.022], [6.572, 3.194, 23.234], [3.05, 3.597, 19.19], [4.825, 9.586, 23.65], [0.639, 0.645, 16.09], [10.069, 7.187, 21.632], [3.025, 6.85, 19.494], [4.942, 2.208, 18.061], [4.903, 6.063, 20.006], [8.12, 9.741, 17.643], [2.786, 2.819, 13.985], [6.575, 9.914, 21.837], [8.328, 9.592, 23.648], [8.293, 4.738, 18.375], [3.075, 4.658, 21.838], [9.515, 3.411, 19.133], [6.543, 1.734, 19.379], [10.072, 9.914, 21.826], [4.398, 7.474, 14.74], [3.07, 1.937, 21.642], [3.27, 2.845, 15.823], [4.825, 0.529, 22.128], [10.075, 8.441, 23.216], [1.323, 0.526, 22.115], [10.064, 1.941, 21.636], [2.472, 0.805, 17.652], [9.365, 0.522, 15.234], [8.229, 6.06, 19.992], [8.323, 1.899, 23.6], [4.825, 5.777, 22.127], [9.915, 5.922, 17.89], [3.076, 8.44, 23.22], [6.585, 7.193, 21.641], [3.078, 7.186, 21.638], [3.077, 9.91, 21.83], [4.819, 4.338, 23.658], [1.491, 9.224, 15.944], [6.368, 6.405, 17.823], [1.324, 7.144, 23.586], [2.458, 4.717, 13.723], [2.587, 9.304, 17.664], [8.456, 2.356, 15.899], [8.335, 7.149, 23.598], [6.574, 4.665, 21.844], [4.789, 2.908, 13.294], [8.323, 0.533, 22.122], [1.324, 5.772, 22.119], [6.677, 7.511, 19.516], [4.818, 1.895, 23.604], [4.866, 0.798, 20.064], [4.83, 7.145, 23.596], [8.324, 4.343, 23.655], [10.074, 4.659, 21.834], [1.326, 8.046, 18.695], [6.58, 8.442, 23.226], [10.07, 3.189, 23.226], [1.326, 9.586, 23.641], [6.408, 9.281, 18.635], [1.687, 7.11, 14.601], [7.664, 1.305, 17.589], [4.822, 4.551, 18.376], [4.304, 9.547, 16.596], [6.63, 3.718, 19.16], [9.471, 3.242, 14.233], [4.565, 5.725, 13.022], [7.062, 6.419, 10.954], [4.403, 1.153, 16.42], [1.268, 4.321, 17.74], [6.524, 2.068, 15.179], [-0.087, 2.306, 17.005], [8.023, 4.125, 16.544], [5.636, 7.936, 16.442], [7.456, 8.809, 16.08], [10.112, 0.053, 13.002], [4.434, 9.126, 13.383]]}, "run_times": ["melt and quench of 2 cells with the learned potential PET-MAD, 64 runs (162 atoms): 3,182 to 5,678 s each on 4 vCPUs (AMD EPYC, Intel Xeon).", "r²SCAN relaxation, 128 runs (162 atoms): 132 to 921 s each on 16 vCPUs (AMD EPYC, Intel Xeon).", "HSE06 single point, 4 runs (162 atoms): 503 to 770 s each on 16 vCPUs (AMD EPYC)."]}